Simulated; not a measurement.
{"reaction": "[Ce(C₂H₆O₇P₂)(H₂O)₇]²⁺ + e⁻ ⇌ [Ce(C₂H₆O₇P₂)(H₂O)₆]⁺ + H₂O", "what": "Reduction of Ce(IV) with 1 × 1-hydroxyethane-1,1-diphosphonate, at a net charge of +2, to Ce(III), with no proton", "ligand": {"name": "1-hydroxyethane-1,1-diphosphonate", "as_a_neutral_molecule": "C₂H₈O₇P₂", "SMILES_without_its_movable_protons,_and_with_its_donors_numbered": "[O-:1]P([O-:2])(=[O:3])C(C)([O-:7])P([O-:4])([O-:5])=[O:6]"}, "about": "An equilibrium in water at 25 °C and infinite dilution, of the sort that decides what wet etches, cleans and polishes dissolve and keep in solution. A complex here has one central atom, and is given in its lowest form found, with whatever number of bound waters that has. Ions and ligands are crossed to fill series, so many of these species would really precipitate, polymerise or react further, or form too slowly to be seen, and none of that is considered.", "series": ["Reduction of M(IV) with 1 × 1-hydroxyethane-1,1-diphosphonate, at a net charge of +2, to M(III), with no proton", "Reduction of Ce(IV) with 1 × L, at a net charge of +2, to Ce(III), with no proton", "Reduction of Ce(IV) with n × 1-hydroxyethane-1,1-diphosphonate, at a net charge of +4 − 2n, to Ce(III), with no proton", "Reduction of Ce(IV) with 1 × 1-hydroxyethane-1,1-diphosphonate, at a net charge of q, to Ce(III), with no proton"], "method": {"solvent": "There are two models of the water, both inside a continuum. The fuller one gives each solute 12 explicit outer waters, beyond any that are bound to its centre. The other has no outer waters. The continuum has no hydrogen bonds, and hydrates small or highly charged ions too weakly, so without outer waters a reaction that neutralises charge is often too favourable by many powers of ten.", "structures": "The learned potential OrbMol-v2, with a cheap continuum and corrections from DFT, searched the number of bound waters, the donors, the protons' places, the shape and the conformation. The lowest forms were then relaxed in B3LYP-D4 by PySCF, in C-PCM water with SMD's radii, with def2-SVP on H to F, def2-TZVP on heavier atoms (less the main groups' f functions), and diffuse functions on N, chalcogens and halogens. They were ranked by their free energy in ωB97M-V, the main method, less 8 kJ/mol for each bound water, which is our estimate of its gain from outer waters. The lowest was given outer waters, as were any close second and any likely form with one or two more bound waters, which may last only among outer ones. The lowest of those was then taken, by that method and the potential's vibrations, or by DFT's own where those were in doubt. It's used in every method. The model with no outer waters uses the form from which that cluster was begun, which needn't be its own lowest. Except under its clusters, a species is described below as it is with no outer waters.", "outer_waters": "The learned potential searched about 250 arrangements of the outer waters on that form, and B3LYP-D4 relaxed the whole of the likeliest cluster in which the solute keeps its protons and ligands. Its vibrations are from one-sided differences of DFT's forces, less the potential's estimate of their anharmonic error. A solute X has the chemical potential of X(H₂O)₁₂, less that of (H₂O)₁₂ at a twelfth of the liquid's concentration. One minimum so stands for the liquid's many arrangements. Bound waters may come off as it relaxes, which leaves more than 12 outer ones, and those further ones are subtracted at water's own chemical potential. The solute's conformation isn't searched again among the waters, so it may keep an inner hydrogen bond that they would really open. A free ligand, or an ion with only water's ligands, usually has the mean of two or three independent searches. Any CCSD(T) value with outer waters is ωB97M-V's, plus what CCSD(T) changes in the reaction without them, in which each proton is for this counted as H₃O⁺ less H₂O. There is none if a species has another form among the waters.", "free_energies": "All methods share the terms for nuclear motion: a rigid rotor with B3LYP-D4's unscaled harmonic vibrations, from differences of its forces, with Grimme's free-rotor entropy for modes under about 100 cm⁻¹. Small imaginary wavenumbers, which waters' nearly free turns often give, count as real. The terms include the spin's multiplicity and the symmetry number, which for a complex and its clusters is that of its donors on the nearest ideal polyhedron, halved if it's chiral and its ligand isn't. A linear complex has the whole molecule's, if that is larger. Other forms, conformers and orbital degeneracy aren't counted. Solutes are at 1 mol/L, and water is the pure liquid.", "stand_ins": "So it searched again, with a closed-shell element standing in for the centre, for the forms and outer waters of [Ce(C₂H₆O₇P₂)(H₂O)₇]²⁺, and for the forms and outer waters of [Ce(C₂H₆O₇P₂)(H₂O)₆]⁺. DFT relaxed both results with the real element, and the second was taken if it was clearly lower or a new form.", "further_searches": "DFT also relaxed a form of [Ce(C₂H₆O₇P₂)(H₂O)₇]²⁺ that was taken from a like ion or from a second search, and compared it with outer waters.", "energies": "Final energies are single points by PySCF, in the def2-TZVPD basis with density fitting, in SMD's continuum of water at 25 °C, with SMD18's radii for Br and I and at least 2 Å for each metal. Elements past Kr have def2's scalar-relativistic core potentials, and there is no other relativity, no spin–orbit coupling and no counterpoise correction. The second continuum is C-PCM, with 1.2 times the van der Waals radii (1.32 Å for H, and at least 2.4 Å for metals) and no surface tensions. The values in a vacuum are on the same structures. There most ions with two or more negative charges don't bind their last electrons, which only the basis holds in. Ce has def2-TZVP, with no diffuse functions. Open shells are unrestricted. Several fillings of the centre's open shell were tried where its levels lie close. ", "water": "With outer waters, a water molecule's chemical potential is the step from (H₂O)₁₂ to (H₂O)₁₃, by the means of about 16 searches of each. Without them, it's that of one molecule in the continuum, at 55.34 mol/L.", "protons": "With outer waters, the proton's chemical potential is calculated, as the step from (H₂O)₁₂ to H⁺(H₂O)₁₂. Without them it isn't calculated: its hydration free energy is −1112.5 kJ/mol, which Tissandier and colleagues derived from measurements (as given by Kelly, Cramer and Truhlar, J. Phys. Chem. B 111, 408).", "electrons": "The electron is at the standard hydrogen electrode, with H₂ gas at 1 bar calculated in the same method.", "properties": "Charges, spins and Wiberg's bond orders are of ωB97M-V's orbitals in SMD, in intrinsic atomic orbitals that are built on the free atoms' Hartree–Fock orbitals. The frontier levels are that calculation's too, where the lowest empty one is often a diffuse state, and the dipole is about the centre of mass.", "tests": "Of 464 species that were searched again with twice the starts, 13 came out over 14 kJ/mol lower with outer waters, which is 2.5 powers of ten in a constant, and 13 as much higher. The largest fall was 25 kJ/mol. Of 925 searches of outer waters on ions that had several, 1 ended over 25 kJ/mol above their middle one, or the lower of two. Such a stray is left out, but wouldn't be noticed in a complex with a ligand, which nearly always has only one. In 189 reactions with no outer waters, ωB97M-V/def2-QZVPPD was 2.9 kJ/mol from the main method on average (4.2% of their free energies' mean size). In 189 reactions with no outer waters, ωB97M-V by Psi4 was 0.9 kJ/mol from the main method on average (1.3% of their free energies' mean size).", "runs": "The runs below include those on rival forms, whose warnings needn't apply to the forms that are used."}, "results": [{"model": "with 12 outer waters", "equation": "[Ce(C₂H₆O₇P₂)(H₂O)₇]²⁺ + e⁻ ⇌ [Ce(C₂H₆O₇P₂)(H₂O)₆]⁺ + H₂O", "known_error": "Against 76 potentials that were measured, or follow from measured constants, ωB97M-V's values with 12 outer waters were 0.20 V off on average (34% of their mean size), with a mean error of +0.12. The other methods' average misses were: PBE0-D3(BJ) 0.19, r²SCAN-D4 0.31, CCSD(T) 0.08 (on 12). Between like-charged cases that differ only in the ion or the ligand, the 104 changes were off by 35% of their measured mean size, and 96% of the 83 of 0.2 V or more had the right sign. Within one oxidation state, the 46 changes were off by 14% of their measured mean size, and 100% of the 35 of 0.2 V or more had the right sign. The check of ωB97M-V, whose marks were 0.3 V, 50% and 85%, was passed. For the 13 with this case's charges, the mean error was +0.08, with a standard deviation of 0.17. For the 3 with this ion, the mean error was +0.38. Too few have this ligand to give an error for those.", "scatter": "Independent searches of one solute's outer waters scatter by about 6 kJ/mol, which here is a standard deviation of about 0.08 in the value.", "standard potential against the hydrogen electrode, in V": {"ωB97M-V": 1.96, "PBE0-D3(BJ)": 2.05, "r²SCAN-D4": 0.93}, "agreement": "The 3 methods agree in sign, and span 1.12, or 57% of ωB97M-V's value. They share the structures and the model of the water, whose errors aren't in that spread."}, {"model": "with no outer waters", "equation": "[Ce(C₂H₆O₇P₂)(H₂O)₇]²⁺ + e⁻ ⇌ [Ce(C₂H₆O₇P₂)(H₂O)₆]⁺ + H₂O", "known_error": "Against 76 potentials that were measured, or follow from measured constants, ωB97M-V's values with no outer waters were 0.47 V off on average (83% of their mean size), with a mean error of +0.43. The other methods' average misses were: PBE0-D3(BJ) 0.36, r²SCAN-D4 0.27, LC-ωPBE-D3(BJ) 0.44, CCSD(T) 0.29 (on 12). Between like-charged cases that differ only in the ion or the ligand, the 104 changes were off by 29% of their measured mean size, and 99% of the 83 of 0.2 V or more had the right sign. Within one oxidation state, the 46 changes were off by 18% of their measured mean size, and 100% of the 35 of 0.2 V or more had the right sign. The check of ωB97M-V, whose marks were 0.3 V, 50% and 85%, was missed. For the 13 with this case's charges, the mean error was +0.54, with a standard deviation of 0.17. For the 3 with this ion, the mean error was +0.79. Too few have this ligand to give an error for those.", "standard potential against the hydrogen electrode, in V": {"ωB97M-V": 2.16, "PBE0-D3(BJ)": 1.96, "r²SCAN-D4": 0.98, "LC-ωPBE-D3(BJ)": 2.5}, "agreement": "The 4 methods agree in sign, and span 1.52, or 70% of ωB97M-V's value. They share the structures and the model of the water, whose errors aren't in that spread.", "in_another_continuum": {"ωB97M-V in C-PCM": 2.31}}], "free_energy's_parts_kJ_per_mol, with H₂ as the reductant": {"ωB97M-V energy in a vacuum": 544.5, "ωB97M-V SMD solvation": 432.8, "the protons' cited hydration": -1112.5, "B3LYP-D4 nuclear motion, with spin and symmetry": -73.0, "total with no outer waters": -208.2, "ωB97M-V change to the model with outer waters": 18.7, "total with 12 outer waters": -189.4}, "species": [{"species": "[Ce(C₂H₆O₇P₂)(H₂O)₇]²⁺", "spin": "singlet", "coordination_number": 9, "shape": "tricapped trigonal prismatic", "bonds_to_the_centre": [{"donor": "phosphoryl O of C₂H₆O₇P₂", "B3LYP-D4_lengths_Å": [2.211, 2.24], "ωB97M-V_bond_orders": [0.84, 0.79]}, {"donor": "H₂O", "B3LYP-D4_lengths_Å": [2.495, 2.496, 2.511, 2.52, 2.527, 2.537, 2.556], "ωB97M-V_bond_orders": [0.41, 0.4, 0.38, 0.37, 0.38, 0.36, 0.34]}], "ωB97M-V_charges_e": {"Ce": 1.42, "C₂H₆O₇P₂": -0.84, "H₂O, on average": 0.2}, "the_ligands'_movable_protons_are_on": {"phosphoryl O": 2, "alcohol O": 1}, "most_positive_proton": {"on": "O", "ωB97M-V_charge_e": 0.443, "B3LYP-D4_bond_length_Å": 0.974}, "ωB97M-V_levels_eV": {"highest filled": -10.252, "lowest empty": -2.767}, "ωB97M-V_dipole_D": 31.36, "ωB97M-V_SMD_solvation_energy_kJ_per_mol": -1055.6, "B3LYP-D4_zero_point_energy_kJ_per_mol": 733.3, "symmetry_number": 1, "searched": {"relaxations by the learned potential": 1120, "constitutions ranked by DFT": 120, "forms that DFT began to relax": 26}, "other_forms": [{"form": "[Ce(C₂H₇O₇P₂)(OH)(H₂O)₆]²⁺", "spin": "singlet", "shape": "tricapped trigonal prismatic", "donors": {"phosphoryl O of C₂H₇O₇P₂": 2, "H₂O": 6, "OH": 1}, "the_ligands'_movable_protons_are_on": {"phosphoryl O": 3, "alcohol O": 1}, "free_energy_above_it_with_no_outer_waters_kJ_per_mol": {"ωB97M-V": 13.5, "PBE0-D3(BJ)": 13.2, "r²SCAN-D4": 16.4, "LC-ωPBE-D3(BJ)": 9.6}}, {"form": "[Ce(C₂H₇O₇P₂)(OH)(H₂O)₅]²⁺", "spin": "singlet", "shape": "square antiprismatic", "donors": {"phosphoryl O of C₂H₇O₇P₂": 2, "H₂O": 5, "OH": 1}, "the_ligands'_movable_protons_are_on": {"phosphoryl O": 3, "alcohol O": 1}, "free_energy_above_it_with_no_outer_waters_kJ_per_mol": {"ωB97M-V": 7.2, "PBE0-D3(BJ)": 1.7, "r²SCAN-D4": 12.9, "LC-ωPBE-D3(BJ)": -4.0}}, {"form": "[Ce(C₂H₆O₇P₂)(H₂O)₆]²⁺", "spin": "singlet", "shape": "square antiprismatic", "donors": {"phosphoryl O of C₂H₆O₇P₂": 2, "H₂O": 6}, "the_ligands'_movable_protons_are_on": {"phosphoryl O": 2, "alcohol O": 1}, "free_energy_above_it_with_no_outer_waters_kJ_per_mol": {"ωB97M-V": -11.8, "PBE0-D3(BJ)": -18.6, "r²SCAN-D4": -10.6, "LC-ωPBE-D3(BJ)": -19.3}}], "B3LYP-D4_harmonic_wavenumbers_cm⁻¹": "17 34 63 81 87 90 105 108 114 118 125 137 142 148 148 158 160 170 173 174 181 191 192 200 210 214 218 223 227 229 230 246 251 264 265 275 277 285 297 303 319 344 355 360 369 371 382 391 395 422 425 434 446 451 498 500 512 513 522 524 531 533 540 636 700 792 806 854 875 883 922 940 976 985 1002 1093 1106 1124 1186 1220 1317 1384 1433 1444 1540 1548 1550 1555 1560 1576 1629 3045 3131 3155 3364 3396 3727 3736 3737 3738 3739 3742 3744 3746 3784 3797 3821 3821 3822 3824 3831", "B3LYP-D4_atoms_Å": "Ce 0.000 0.000 0.000; O -1.225 1.836 -0.130; P -2.580 2.479 -0.499; O -2.969 3.458 0.704; O -2.631 3.233 -1.772; C -3.837 1.115 -0.408; C -5.193 1.583 -0.936; O -3.922 0.666 0.956; P -3.214 -0.345 -1.343; O -1.996 -0.854 -0.549; O -2.930 -0.008 -2.765; O -4.354 -1.450 -1.278; H -5.127 1.853 -1.998; H -5.532 2.465 -0.371; H -5.935 0.781 -0.817; O 0.494 -2.193 -1.217; O -1.491 -0.024 2.040; O 2.462 -0.550 -0.265; O 1.257 1.078 1.888; O -0.200 0.237 -2.476; O 1.384 1.910 -0.886; O 0.512 -1.846 1.599; H -2.806 3.108 1.598; H -4.481 1.275 1.467; H -4.569 -1.790 -0.391; H 0.114 -2.962 -0.761; H 0.100 -2.194 -2.105; H -2.403 0.222 1.749; H -1.242 0.636 2.706; H 2.587 -1.490 -0.477; H 3.011 -0.369 0.515; H 1.116 2.036 1.973; H 1.109 0.708 2.774; H 0.152 1.094 -2.766; H -1.140 0.199 -2.785; H 2.321 1.947 -0.635; H 1.009 2.781 -0.676; H 1.445 -2.084 1.729; H 0.133 -1.715 2.484", "forms_compared_with_outer_waters": {"about": "Each is from its own search, and as DFT left it. Their free energies are by ωB97M-V and B3LYP-D4's vibrations, since the learned potential's were in doubt here.", "forms": [{"form": "[Ce(C₂H₆O₇P₂)(H₂O)₇]²⁺", "spin": "singlet", "shape": "tricapped trigonal prismatic", "donors": {"phosphoryl O of C₂H₆O₇P₂": 2, "H₂O": 7}, "the_ligands'_movable_protons_are_on": {"phosphoryl O": 2, "alcohol O": 1}, "free_energy_kJ_per_mol": 0}, {"form": "[Ce(C₂H₆O₇P₂)(H₂O)₆]²⁺", "spin": "singlet", "shape": "square antiprismatic", "donors": {"phosphoryl O of C₂H₆O₇P₂": 2, "H₂O": 6}, "the_ligands'_movable_protons_are_on": {"phosphoryl O": 2, "alcohol O": 1}, "free_energy_kJ_per_mol": 3}, {"form": "[Ce(C₂H₇O₇P₂)(OH)(H₂O)₆]²⁺", "spin": "singlet", "shape": "tricapped trigonal prismatic", "donors": {"phosphoryl O of C₂H₇O₇P₂": 2, "H₂O": 6, "OH": 1}, "the_ligands'_movable_protons_are_on": {"phosphoryl O": 3, "alcohol O": 1}, "free_energy_kJ_per_mol": 28}]}, "its_clusters_with_outer_waters": [{"hydrogen_bonds_given_to_the_outer_waters": 13, "hydrogen_bonds_taken_from_them": 6, "ωB97M-V_charge_on_them_e": 0.67, "B3LYP-D4_bonds_to_the_centre_Å": {"phosphoryl O of C₂H₆O₇P₂": [2.206, 2.212], "H₂O": [2.479, 2.495, 2.524, 2.55, 2.567, 2.582, 2.589]}, "ωB97M-V_chemical_potential_less_that_with_no_outer_waters_kJ_per_mol": -52.5}], "the_first_cluster's_B3LYP-D4_atoms_Å": "Ce 0.000 0.000 0.000; O -1.086 1.896 -0.300; P -2.375 2.627 -0.720; O -2.757 3.604 0.466; O -2.248 3.393 -1.998; C -3.734 1.361 -0.732; C -4.988 1.906 -1.418; O -3.981 0.981 0.627; P -3.165 -0.207 -1.521; O -1.994 -0.708 -0.643; O -2.798 0.006 -2.953; O -4.343 -1.230 -1.342; H -4.796 2.100 -2.481; H -5.307 2.845 -0.944; H -5.805 1.175 -1.331; O 0.391 -2.260 -1.115; O -1.703 0.341 1.911; O 2.461 -0.782 0.189; O 1.165 0.984 1.954; O -0.025 0.131 -2.520; O 1.592 1.848 -0.801; O 0.042 -1.817 1.710; H -2.315 3.393 1.349; H -4.487 1.691 1.109; H -4.283 -1.818 -0.495; H -0.286 -2.894 -0.778; H 0.214 -2.158 -2.063; H -2.562 0.556 1.461; H -1.485 1.174 2.383; H 2.521 -1.727 0.470; H 2.778 -0.269 0.952; H 1.081 1.960 1.940; H 0.837 0.639 2.822; H 0.151 1.056 -2.834; H -0.944 -0.039 -2.832; H 2.500 1.566 -1.079; H 1.682 2.538 -0.115; H 0.839 -2.395 1.635; H 0.066 -1.430 2.623; O 3.859 0.680 -1.707; H 4.734 0.954 -1.393; H 3.592 -0.056 -1.117; O 2.303 -3.295 1.236; H 2.923 -3.563 1.933; H 2.202 -4.070 0.661; O -1.406 3.031 2.644; H -1.622 3.498 3.465; H -0.530 3.376 2.348; O -0.102 5.193 -0.738; H -0.791 4.745 -1.265; H 0.606 5.379 -1.374; O -1.499 -3.695 0.326; H -1.113 -3.143 1.041; H -1.306 -4.612 0.574; O -2.066 -0.289 5.395; H -2.602 -0.779 4.733; H -2.454 0.599 5.422; O 0.950 3.726 1.339; H 0.542 4.247 0.598; H 1.589 4.324 1.755; O -4.098 -2.771 0.688; H -3.235 -3.211 0.500; H -3.927 -2.309 1.538; O 0.293 2.765 -3.129; H -0.604 3.035 -2.835; H 0.817 2.744 -2.302; O -3.057 -1.715 3.145; H -2.506 -2.504 3.267; H -2.464 -1.060 2.709; O 0.301 -0.465 4.063; H -0.533 -0.341 4.588; H 0.974 -0.766 4.693; O -5.328 2.908 1.940; H -4.746 3.661 1.744; H -5.302 2.817 2.905"}, {"species": "[Ce(C₂H₆O₇P₂)(H₂O)₆]⁺", "spin": "doublet", "spins_tried": ["doublet"], "ωB97M-V_⟨S²⟩": 0.75, "coordination_number": 9, "shape": "capped square antiprismatic", "bonds_to_the_centre": [{"donor": "phosphoryl O of C₂H₆O₇P₂", "B3LYP-D4_lengths_Å": [2.451, 2.49], "ωB97M-V_bond_orders": [0.45, 0.4]}, {"donor": "alcohol OH of C₂H₆O₇P₂", "B3LYP-D4_lengths_Å": [2.711], "ωB97M-V_bond_orders": [0.23]}, {"donor": "H₂O", "B3LYP-D4_lengths_Å": [2.598, 2.602, 2.628, 2.633, 2.635, 2.642], "ωB97M-V_bond_orders": [0.29, 0.28, 0.27, 0.27, 0.27, 0.27]}], "ωB97M-V_charges_e": {"Ce": 1.42, "C₂H₆O₇P₂": -1.33, "H₂O, on average": 0.15}, "ωB97M-V_spin_on_the_centre": 1.01, "the_ligands'_movable_protons_are_on": {"phosphoryl O": 2, "alcohol O, bound to the centre": 1}, "most_positive_proton": {"on": "O", "ωB97M-V_charge_e": 0.432, "B3LYP-D4_bond_length_Å": 0.973}, "ωB97M-V_levels_eV": {"highest filled": -8.949, "lowest empty": 0.299}, "ωB97M-V_dipole_D": 33.43, "ωB97M-V_SMD_solvation_energy_kJ_per_mol": -592.0, "B3LYP-D4_zero_point_energy_kJ_per_mol": 655.9, "symmetry_number": 1, "searched": {"relaxations by the learned potential": 924, "constitutions ranked by DFT": 101, "forms that DFT began to relax": 28}, "other_forms": [{"form": "[Ce(C₂H₆O₇P₂)(H₂O)₆]⁺", "spin": "doublet", "shape": "square antiprismatic", "donors": {"phosphoryl O of C₂H₆O₇P₂": 2, "H₂O": 6}, "the_ligands'_movable_protons_are_on": {"phosphoryl O": 2, "alcohol O": 1}, "free_energy_above_it_with_no_outer_waters_kJ_per_mol": {"ωB97M-V": 1.5, "PBE0-D3(BJ)": -5.2, "r²SCAN-D4": -4.3, "LC-ωPBE-D3(BJ)": 0.7}}, {"form": "[Ce(C₂H₆O₇P₂)(H₂O)₅]⁺", "spin": "doublet", "shape": "capped trigonal prismatic", "donors": {"phosphoryl O of C₂H₆O₇P₂": 2, "H₂O": 5}, "the_ligands'_movable_protons_are_on": {"phosphoryl O": 2, "alcohol O": 1}, "free_energy_above_it_with_no_outer_waters_kJ_per_mol": {"ωB97M-V": 2.4, "PBE0-D3(BJ)": -7.4, "r²SCAN-D4": 0.6, "LC-ωPBE-D3(BJ)": -5.7}}], "B3LYP-D4_harmonic_wavenumbers_cm⁻¹": "15i 27 37 51 55 67 76 83 90 95 97 104 110 113 121 126 132 139 141 144 148 162 185 197 202 207 214 216 222 224 230 233 248 259 259 278 280 292 299 309 315 326 360 362 378 381 383 396 398 413 420 430 444 464 473 484 523 528 536 628 661 782 838 854 910 998 1027 1044 1088 1108 1132 1138 1182 1223 1295 1383 1432 1441 1558 1560 1564 1570 1575 1586 3041 3128 3141 3314 3706 3732 3744 3748 3755 3757 3758 3758 3815 3828 3834 3837 3837 3840", "B3LYP-D4_atoms_Å": "Ce 0.000 0.000 0.000; O -0.332 0.236 -2.417; P 0.792 0.336 -3.440; O 0.439 -0.532 -4.740; O 1.192 1.715 -3.852; C 2.195 -0.567 -2.629; C 3.484 -0.539 -3.439; O 2.357 0.066 -1.337; P 1.612 -2.280 -2.226; O 0.800 -2.156 -0.954; O 2.925 -3.159 -1.927; O 0.969 -2.861 -3.448; H 3.351 -1.071 -4.392; H 4.299 -1.018 -2.879; H 3.767 0.501 -3.661; O -2.242 1.302 0.154; O -0.998 -1.136 2.150; O 0.068 1.631 2.069; O -2.015 -1.538 -0.712; O 0.704 2.464 -0.644; O 1.988 -0.727 1.512; H -3.051 0.801 -0.034; H 1.740 -0.988 2.413; H -2.501 -1.906 0.042; H -1.961 -1.050 2.234; H 0.047 3.138 -0.409; H -1.565 -2.298 -1.117; H 0.870 2.169 2.154; H 2.759 0.944 -1.446; H -0.825 -2.089 2.209; H 3.328 -2.989 -1.058; H -2.400 1.743 1.004; H 0.457 -1.498 -4.506; H 2.448 -1.496 1.140; H 0.815 2.544 -1.608; H 0.000 1.140 2.903", "forms_compared_with_outer_waters": {"about": "Each is from its own search, and as DFT left it. Their free energies are by ωB97M-V and B3LYP-D4's vibrations, since the learned potential's were in doubt here.", "forms": [{"form": "[Ce(C₂H₆O₇P₂)(H₂O)₆]⁺", "spin": "doublet", "shape": "capped square antiprismatic", "donors": {"phosphoryl O of C₂H₆O₇P₂": 2, "alcohol OH of C₂H₆O₇P₂": 1, "H₂O": 6}, "the_ligands'_movable_protons_are_on": {"phosphoryl O": 2, "alcohol O, bound to the centre": 1}, "free_energy_kJ_per_mol": 0}, {"form": "[Ce(C₂H₆O₇P₂)(H₂O)₆]⁺", "spin": "doublet", "shape": "square antiprismatic", "donors": {"phosphoryl O of C₂H₆O₇P₂": 2, "H₂O": 6}, "the_ligands'_movable_protons_are_on": {"phosphoryl O": 2, "alcohol O": 1}, "free_energy_kJ_per_mol": 17}]}, "its_clusters_with_outer_waters": [{"hydrogen_bonds_given_to_the_outer_waters": 14, "hydrogen_bonds_taken_from_them": 10, "ωB97M-V_charge_on_them_e": 0.27, "B3LYP-D4_bonds_to_the_centre_Å": {"phosphoryl O of C₂H₆O₇P₂": [2.473, 2.518], "alcohol OH of C₂H₆O₇P₂": [2.747], "H₂O": [2.539, 2.604, 2.638, 2.638, 2.66, 2.715]}, "ωB97M-V_chemical_potential_less_that_with_no_outer_waters_kJ_per_mol": -49.8}], "the_first_cluster's_B3LYP-D4_atoms_Å": "Ce 0.000 0.000 0.000; O -0.074 0.145 -2.513; P 1.119 0.403 -3.419; O 1.108 -0.586 -4.674; O 1.270 1.808 -3.934; C 2.574 -0.100 -2.386; C 3.915 0.177 -3.059; O 2.420 0.615 -1.147; P 2.377 -1.878 -1.922; O 1.345 -1.910 -0.812; O 3.765 -2.387 -1.356; O 2.039 -2.649 -3.178; H 4.035 -0.451 -3.953; H 4.736 -0.044 -2.362; H 3.982 1.230 -3.365; O -2.561 0.616 0.136; O -0.679 -1.632 1.959; O -0.271 1.579 2.193; O -1.580 -1.802 -1.021; O -0.183 2.480 -0.512; O 2.074 -0.207 1.652; H -2.740 0.903 -0.794; H 1.751 -0.279 2.574; H -2.179 -2.273 -0.422; H -1.645 -1.808 1.852; H 0.416 3.055 0.009; H -1.230 -2.461 -1.669; H 0.363 2.327 2.089; H 2.581 1.583 -1.303; H -0.203 -2.475 1.779; H 3.798 -2.426 -0.351; H -2.742 1.396 0.715; H 1.332 -1.507 -4.382; H 2.653 -0.992 1.515; H -0.327 2.896 -1.395; H -0.001 1.088 2.998; O 1.442 3.585 1.402; H 1.542 4.462 1.801; H 2.330 3.144 1.451; O -2.580 1.264 -2.548; H -1.723 0.783 -2.637; H -2.308 2.189 -2.686; O 2.894 -5.268 -3.458; H 2.610 -4.333 -3.343; H 3.497 -5.428 -2.717; O 0.552 -0.335 3.977; H -0.018 -0.960 3.468; H 0.523 -0.604 4.906; O 3.587 -2.502 1.279; H 2.841 -3.126 1.435; H 4.310 -2.770 1.867; O -2.757 2.654 1.943; H -3.340 2.444 2.688; H -1.863 2.324 2.207; O -3.317 -1.748 1.293; H -3.250 -0.848 0.893; H -4.072 -1.724 1.899; O 3.659 2.045 1.476; H 4.168 2.111 2.298; H 3.146 1.204 1.556; O -0.621 -3.482 -2.964; H -0.635 -4.426 -2.747; H 0.332 -3.260 -3.070; O -0.700 3.454 -3.010; H 0.004 2.922 -3.460; H -0.494 4.381 -3.202; O 2.736 3.202 -1.935; H 2.151 3.787 -1.429; H 2.218 2.951 -2.730; O 1.077 -3.638 1.207; H 1.130 -3.151 0.346; H 0.835 -4.550 0.988"}], "run_times": ["a search by a learned potential (OrbMol-v2, with a cheap continuum), with single points by B3LYP-D4 in C-PCM water in PySCF, 2 runs (42 atoms): 2,082 to 2,842 s each on 16 vCPUs (AMD EPYC).", "relaxation of the likeliest forms by B3LYP-D4 in C-PCM water, in PySCF, 3 runs (33 to 39 atoms): 306 to 4,505 s each on 16 vCPUs (AMD EPYC, Intel Xeon).", "a search by a learned potential (OrbMol-v2, with a cheap continuum), with single points and forces by B3LYP-D4 in C-PCM water in PySCF, 4 runs (42 atoms): 3,073 to 4,277 s each on 16 vCPUs (AMD EPYC, Intel Xeon).", "relaxation of the likeliest forms by B3LYP-D4 in C-PCM water, in PySCF, 7 runs (36 to 42 atoms): 2,367 to 8,492 s each on 32 vCPUs (AMD EPYC, Intel Xeon).", "a search by a learned potential (OrbMol-v2, with a cheap continuum and a closed-shell stand-in for the centre), with single points and forces by B3LYP-D4 in C-PCM water in PySCF, 2 runs (42 atoms): 3,814 to 4,544 s each on 16 vCPUs (AMD EPYC).", "a search by a learned potential (OrbMol-v2, with a cheap continuum), with single points by B3LYP-D4 in C-PCM water in PySCF (3 atoms): 18 s on 8 vCPUs (AMD EPYC).", "relaxation of the likeliest forms by B3LYP-D4 in C-PCM water, in PySCF (3 atoms): 17 s on 4 vCPUs (AMD EPYC).", "vibrations by B3LYP-D4 in C-PCM water, in PySCF, 2 runs (2 to 3 atoms): 5 to 7 s each on 4 vCPUs (AMD EPYC).", "def2-TZVPD single points in PySCF, in four functionals in SMD water, and in ωB97M-V also in C-PCM and a vacuum, 2 runs (2 to 3 atoms): 5 to 11 s each on 4 vCPUs (AMD EPYC).", "def2-TZVPD single points in PySCF, in four functionals in SMD water, and in ωB97M-V also in C-PCM and a vacuum, 25 runs (33 to 42 atoms): 1,000 to 2,752 s each on 16 vCPUs (AMD EPYC, Intel Xeon).", "vibrations by B3LYP-D4 in C-PCM water, in PySCF, 18 runs (33 to 39 atoms): 1,212 to 3,923 s each on 32 vCPUs (AMD EPYC, Intel Xeon).", "a search of outer waters by a learned potential (OrbMol-v2, with a cheap continuum), 5 runs (72 to 75 atoms): 1,617 to 2,550 s each on 32 vCPUs (AMD EPYC).", "relaxation with outer waters in PySCF, with no result as it ran out of memory, 4 runs: 278 to 459 s each on 32 vCPUs (AMD EPYC, Intel Xeon).", "relaxation with outer waters by B3LYP-D4 in C-PCM water, in PySCF, 4 runs (75 atoms): 4,342 to 6,436 s each on 60 vCPUs (AMD EPYC, Intel Xeon).", "a search of outer waters by a learned potential (OrbMol-v2, with a cheap continuum), with a closed-shell stand-in for the centre, 5 runs (72 to 75 atoms): 2,194 to 2,964 s each on 32 vCPUs (AMD EPYC).", "def2-TZVPD single points in PySCF, in three functionals in SMD water, 5 runs (72 to 75 atoms): 1,879 to 2,664 s each on 60 vCPUs (AMD EPYC, Intel Xeon).", "relaxation with outer waters by B3LYP-D4 in C-PCM water, in PySCF, 6 runs (72 atoms): 2,982 to 5,587 s each on 32 vCPUs (AMD EPYC, Intel Xeon).", "vibrations with outer waters by B3LYP-D4 in C-PCM water, in PySCF, 44 runs (72 to 75 atoms): 3,019 to 8,637 s each on 32 vCPUs (AMD EPYC, Intel Xeon).", "vibrations with outer waters in PySCF, with no result as it passed its time limit: 10,804 s on 32 vCPUs (AMD EPYC).", "vibrations with outer waters by B3LYP-D4 in C-PCM water, in PySCF (72 atoms): 3,981 s on 60 vCPUs (Intel Xeon).", "a search by a learned potential (OrbMol-v2, with a cheap continuum and a closed-shell stand-in for the centre), with single points by B3LYP-D4 in C-PCM water in PySCF (42 atoms): 4,992 s on 16 vCPUs (AMD EPYC).", "def2-TZVPD single points in PySCF, in four functionals in SMD water, and in ωB97M-V also in C-PCM and a vacuum, 2 runs (30 atoms): 2,042 to 2,151 s each on 8 vCPUs (Intel Xeon).", "relaxation by B3LYP-D4 in C-PCM water, in PySCF (2 atoms): 17 s on 4 vCPUs (AMD EPYC)."]}